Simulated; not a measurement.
{"formula": "RbNbS3", "space_group": "Cmc2_1", "property": "refractive index and optical absorption", "method": {"name": "r²SCAN+rVV10 by independent particles, moved to HSE06's gap, without excitons, local fields, phonons or spin–orbit coupling", "program": "dft", "known_error": "In our tests on 54 crystals with direct gaps over 1.2 eV, it missed the refractive index measured below the gap by 3% on average, while Abbe numbers were about a quarter too high, and absorption near the edge was often only half the measured."}, "notes": ["The onsets share the error of HSE06's gap. In our tests on 150 semiconductors to which it gave 1 to 4 eV, HSE06 missed the measured gap by 0.3 eV on average, and was up to about 1 eV too narrow in ionic ones."], "caution": "Some of these results are doubtful; see the notes after them.", "values": {"refractive_index_at_long_wavelengths": 2.59, "electronic_permittivity": 6.71, "refractive_index_at_589_nm": 3.16, "refractive_index_at_589_nm_by_polarisation": {"along a": 3.11, "along b": 2.86, "along c": 3.54}, "birefringence_at_long_wavelengths": 0.309, "birefringence_at_589_nm": 0.682, "abbe_number": null, "onset_of_direct_absorption_at_1_per_μm_eV": 1.83, "onset_above_band_gap_eV": 0.53, "onset_of_direct_absorption_at_10_per_μm_eV": 2.27, "direct_absorption_at_589_nm_per_μm": 6.4, "efficiency_of_an_ideal_solar_cell_0.5_μm_thick_by_direct_absorption_percent": 17.4}, "structure": {"cell": {"a": 7.028, "b": 12.464, "c": 6.082}, "sites": [["Rb", "4a", 0, 0.1735, 0], ["Nb", "4a", 0, 0.4634, 0.3111], ["S", "4a", 0, 0.31, 0.4945], ["S", "8b", 0.2355, 0.439, 0.0109]], "relaxed_in": "r²SCAN+rVV10", "starting_structure": "a calculated one from the Open Quantum Materials Database"}, "ground_state": {"method": "r²SCAN+rVV10", "program": "dft", "energy_above_hull_meV_per_atom": 15, "magnetic_order": "none"}, "notes_on_the_results": {"notes": ["Every transition is moved up by 0.51 eV, which makes the least direct gap 1.30 eV, as in HSE06. That is also its band gap.", "The transition across r²SCAN+rVV10's least direct gap, at Γ, is forbidden or nearly so: its Kane energy 2|p|²/m is under 0.01 eV. The first transition at that point whose mean Kane energy is 1 eV or more lies 2.19 eV higher.", "Direct absorption that is under 1 per μm, but can still matter in a thick piece, begins at the least direct gap of 1.30 eV.", "Some polarisation reaches 1 per μm at 1.80 eV, and at 2.35 eV all of them do, a spread of 0.55 eV. By axis, it is first reached at 1.80 eV along a, 2.35 eV along b and 2.03 eV along c.", "Up to 8 eV, the mean ε₂, smoothed by 0.1 eV, has peaks of 7.7 at 2.7 eV, 7.3 at 3.6 eV, 5.6 at 5.0 eV and 6.7 at 6.0 eV.", "Light of 589 nm lies above the direct gap, so the index there is the real part of a complex one, which we haven't tested and which can change fast with the wavelength. The mean index rises by 0.2907 from 656 to 486 nm, for an Abbe number of 7.4, which doesn't count, since the crystal absorbs at or near those wavelengths.", "Sunlight (AM1.5G) offers 35.9 mA/cm² above the band gap of 1.30 eV, of which a film 500 nm thick on a mirror, with no reflection at its front, absorbs 19.2. With only the radiative loss of a perfect absorber with that gap, a film's efficiency would be 17.4%.", "The remaining notes are on the crystal's structure and ground state.", "The crystal's relaxation moved far from the starting structure.", "At its size, the gap in r²SCAN+rVV10 is typically 20 to 40% too narrow, by our tests, and can be under half the real one."]}, "run_times": {"this_property": ["HSE06 single point (10 atoms, 64 k-points): 15 s on 16 vCPUs (Intel Xeon).", "r²SCAN+rVV10 single point with independent-particle optics (10 atoms, 120 k-points, 60-point k-mesh for the optics, 99 bands, k·p interpolation between the k-points): 80 s on 4 vCPUs (Intel Xeon).", "r²SCAN+rVV10 single point with independent-particle optics (10 atoms, 120 k-points, 1 k-point for the optics, 26 empty bands): 51 s on 4 vCPUs (Intel Xeon).", "Together these used 13 vCPU-minutes."]}}